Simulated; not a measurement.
{"formula": "C18H26F12HgN2P2S2", "space_group": "P-1", "property": "effective masses", "method": {"name": "r²SCAN+rVV10 without spin–orbit coupling or phonons, as the bare bands' conductivity masses, averaged over each edge's carriers at 300 K", "program": "The DFT code and BoltzTraP2 26.3.1"}, "notes": ["A carrier's mass is the harmonic mean over directions.", "The distance to the next band is the least at one k-point, among the states within 0.1 eV of the edge.", "Values are capped at 50 mₑ. A heavier mass is only rough, and the interpolation's noise can make it far too light.", "Coordinates of k are in the reciprocal axes of the conventional cell.", "The remaining notes are on the crystal's structure and ground state.", "In a crystal of molecules, the gap in r²SCAN+rVV10 was typically 35 to 45% narrower than by G₀W₀ in our tests."], "caution": "Some of these results are doubtful; see the notes after them.", "structure": {"cell": {"a": 5.954, "b": 8.333, "c": 12.905, "alpha": 74.58, "beta": 81.85, "gamma": 87}, "sites": [["N", "2i", 0.3839, 0.6832, 0.6791], ["H", "2i", 0.0537, 0.6774, 0.6391], ["H", "2i", 0.0782, 0.7963, 0.7335], ["H", "2i", 0.0898, 0.5734, 0.7761], ["H", "2i", 0.1925, 0.5198, 0.0368], ["H", "2i", 0.3623, 0.552, 0.1905], ["H", "2i", 0.3725, 0.9513, 0.7592], ["H", "2i", 0.3654, 0.1696, 0.4329], ["H", "2i", 0.366, 0.4749, 0.3779], ["H", "2i", 0.3617, 0.5289, 0.5773], ["H", "2i", 0.3822, 0.9418, 0.6019], ["H", "2i", 0.3982, 0.4193, 0.7117], ["H", "2i", 0.3781, 0.8088, 0.5148], ["H", "2i", 0.4535, 0.0175, 0.0895], ["Hg", "1a", 0, 0, 0], ["C", "2i", 0.1305, 0.6831, 0.7096], ["C", "2i", 0.2893, 0.4166, 0.0808], ["C", "2i", 0.3107, 0.2671, 0.0509], ["C", "2i", 0.3871, 0.4353, 0.1685], ["C", "2i", 0.4358, 0.1362, 0.1096], ["C", "2i", 0.4512, 0.5268, 0.6455], ["C", "2i", 0.4503, 0.8278, 0.5833], ["C", "2i", 0.4657, 0.8463, 0.8033], ["C", "2i", 0.4921, 0.6969, 0.7737], ["P", "2i", 0.05, 0.8089, 0.3434], ["S", "2i", 0.1902, 0.2542, 0.9356], ["F", "2i", 0.0226, 0.9438, 0.228], ["F", "2i", 0.0386, 0.6591, 0.2865], ["F", "2i", 0.0607, 0.9593, 0.3993], ["F", "2i", 0.0744, 0.6744, 0.4579], ["F", "2i", 0.2233, 0.194, 0.6268], ["F", "2i", 0.3218, 0.8122, 0.3126]], "relaxed_in": "r²SCAN+rVV10", "starting_structure": "a measured one from the Crystallography Open Database"}, "values": {"electron_mass_mₑ": 1.8, "electron_masses_by_direction_mₑ": {"along [110]": 0.69, "at 20° from [1−10]": 4.2, "normal to the ab plane": "over 50"}, "electron_density_of_states_mass_mₑ": 3.2, "effective_density_of_conduction_states_at_300_K_per_cm3": 1.5e+20, "conduction_bottom_at": "zone-boundary point k = (0.5, 0, 0.5)", "distance_to_the_next_conduction_band_eV": 0.75, "hole_mass_mₑ": 8.4, "hole_masses_by_direction_mₑ": {"at 6° from [110]": 3.2, "at 25° from [1−10]": 21, "normal to the ab plane": "over 50"}, "hole_density_of_states_mass_mₑ": 10, "effective_density_of_valence_states_at_300_K_per_cm3": 8.3e+20, "valence_top_at": "near k = (0.32, 0.18, 0.01)", "distance_to_the_next_valence_band_eV": 0.16}, "ground_state": {"method": "r²SCAN+rVV10", "program": "dft", "energy_above_hull_meV_per_atom": 110, "magnetic_order": "none"}, "notes_on_the_results": {"notes": ["The conduction band comes within 0.02 eV of its bottom at the zone-boundary point k = (0.5, 0, 0) too.", "Electrons, whose edge lies at the zone-boundary point k = (0.5, 0, 0.5): 0.69 mₑ along [110], 4.23 at 20° from [1−10] and 1900 normal to the ab plane, with a harmonic mean of 1.79. Their band comes within 0.02 eV of that edge at the zone-boundary point k = (0.5, 0, 0), where the gap counts as direct. Their density-of-states mass, with all bands and valleys, is 3.24 mₑ. At the edge's own wavevector, the next band lies 0.88 eV higher. Among the states within 0.1 eV of the edge, that vertical distance falls to about 0.75 eV.", "The valence band comes within 0.02 eV of its top at the zone-boundary point k = (0.5, 0, 0) too.", "Holes, whose edge lies at a point near k = (0.32, 0.18, 0.01): 3.24 mₑ at 6° from [110], 20.9 at 25° from [1−10] and 4200 normal to the ab plane, with a harmonic mean of 8.42. Their band comes within 0.02 eV of that edge at the zone-boundary point k = (0.5, 0, 0), where the gap counts as direct. Their density-of-states mass, with all bands and valleys, is 10.3 mₑ. At the edge's own wavevector, the next band lies 0.44 eV lower. Among the states within 0.1 eV of the edge, that vertical distance falls to about 0.16 eV.", "The remaining notes are on the crystal's structure and ground state.", "Its volume ends 6% smaller than in the measured structure from which it began. The calculation leaves out thermal and zero-point expansion."], "on_the_method": {"known_error": "We have no test on crystals of molecules or on bands as narrow as its holes', whose masses depend strongly on the functional, and whose real carriers often hop as small polarons."}}, "run_times": {"this_property": ["r²SCAN+rVV10 single point with band energies, 6 runs (63 atoms, 20 k-points): from 7 s (bands at 1 k-point) to 1.9 min (bands at 320 k-points) on 16 vCPUs, summing to 4.5 min.", "BoltzTraP2, band interpolation and Boltzmann transport (63 atoms, 3 bands, 569 irreducible k-points): 4 s on 4 vCPUs (Intel Xeon).", "Together these used 72 vCPU-minutes."]}}